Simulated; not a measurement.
{"formula": "CaMg5As4", "space_group": "P-3m1", "property": "band gap under pressure", "method": {"name": "r²SCAN, from cells of slightly less and more volume with the shape and atoms relaxed, at 0 K", "program": "dft", "known_error": "In our tests of r²SCAN on nine mostly stiff crystals without moments, the gap's dE/d ln V was on average 1.0 eV from the measured one and its dE/dP 7 meV per GPa, though a soft crystal's error per GPa can be many times that."}, "notes": ["The remaining notes are on the crystal's structure and ground state.", "The gap in r²SCAN is typically 20 to 30% too narrow, by our tests."], "caution": "Some of these results are doubtful; see the notes after them.", "values": {"gap_slope_with_pressure_meV_per_GPa": -13.0, "gap_slope_with_log_volume_eV": 0.73, "least_direct_gap_slope_with_log_volume_eV": -4.58, "hydrostatic_bulk_modulus_GPa": 56.4}, "structure": {"cell": {"a": 4.304, "c": 13.853}, "sites": [["Ca", "1a", 0, 0, 0], ["Mg", "1b", 0, 0, 0.5], ["Mg", "2d", "1/3", "2/3", 0.1895], ["Mg", "2d", "1/3", "2/3", 0.6726], ["As", "2d", "1/3", "2/3", 0.3873], ["As", "2d", "1/3", "2/3", 0.8703]], "relaxed_in": "r²SCAN", "starting_structure": "a calculated one, made by putting other elements into a structure from the Materials Project or the Crystallography Open Database and relaxing it with the learned potential PET-OMat"}, "ground_state": {"method": "r²SCAN", "program": "dft", "energy_above_hull_meV_per_atom": 17, "band_gap_eV": 1.51, "magnetic_order": "none"}, "notes_on_the_results": {"notes": ["With 2% less and more volume (steps of 0.02 in ln V), and the shape and atoms relaxed, the pressure changes by +1.17 and −1.08 GPa, which is a bulk modulus of 56.4 GPa. Each 1% of volume changes a by 0.30% and c by 0.40%.", "The r²SCAN gap changes by −17 meV when squeezed and by +13 meV when stretched, so dE/d ln V is 0.73 eV and dE/dP is −13.0 meV per GPa.", "The least direct gap changes by +92 meV when squeezed and by −91 meV when stretched, so its dE/d ln V is −4.58 eV and its dE/dP is 81.2 meV per GPa.", "A slope of under 1 eV in the volume is within the method's error, so even its sign is unsure."]}, "run_times": {"this_property": ["r²SCAN relaxation in a fixed cell, 5 runs (10 atoms, 225 k-points): from 3 s (1 step) to 11 s (4 steps) on 16 vCPUs (AMD EPYC), summing to 39 s.", "r²SCAN single point with band energies, 3 runs (10 atoms, 54 k-points, bands at 35 k-points): 13 s each on 4 vCPUs (AMD EPYC), summing to 39 s.", "Together these used 13 vCPU-minutes."]}}